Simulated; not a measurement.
{"formula": "GdBi3Cr4O12", "space_group": "Pm", "property": "orbital make-up of the electronic states", "method": {"name": "r²SCAN+U (U = 1 eV on Cr), with Löwdin's projections of the states", "program": "our DFT code", "known_error": "In our tests on eleven compounds of Cr to Ni, VASP's U, which acts on other orbitals than our DFT code's, gave the d states 1 to 9 points more of the valence edge, in one made the lowest empty state another band's, and moved the d states' centre up by up to 0.4 eV and the anion's p down by up to 0.6 in the five where those were compared, while another choice of orbitals often changes a share by 10 to 60% of itself."}, "notes": ["Our DFT code projects the states on free atoms' orbitals, made orthogonal by Löwdin's method, and our own script averages over energy, so counts and shares are approximate.", "A shell's centre is the mean energy of the middle 80% of its filled states, over all its element's atoms, and its marks are the means around their 10% and 90% points. Its count includes its share of the bonds, so a formally empty shell has one too.", "What a shell has below the lowest energy that is counted, as in the 2s bands of N, O and F, is left out, so its count can be short.", "r²SCAN puts Gd's filled 4f states about 3 eV too high, and its empty ones too low.", "Energies are from the valence-band top, and states are counted down to −12 eV, or −17 for Bi 6s. A shell may have gaps between its marks, so its centre is a mean and needn't be a level. Weight in a distant band can pull a mark far out, and the centre too.", "The U lowers the filled states of the shell that it acts on and raises the empty ones, so these figures depend on its size.", "The shares of the highest filled and the lowest empty state are means over any states that are degenerate with them. Those within 0.3 eV can differ, since a flatter band nearby can outweigh that state.", "The rest of the states lies in shells that aren't named, such as most elements' outer s, or in no orbital, as between the atoms. Most metals' empty p shells aren't projected on, so their neighbours' counts and shares take in part of that weight.", "The d shell of Gd is wide enough to take in part of the neighbours' states, so its weight in the filled states can be too high.", "These states are calculated without spin–orbit coupling, which would split Bi 6p and Gd 4f.", "The remaining notes are on the crystal's structure and ground state.", "In our tests on oxides, the gap in r²SCAN with a U missed measured ones by 0.5 eV on average, and was about as often too wide as too narrow.", "With spin–orbit coupling a gap in r²SCAN+U is usually too narrow, so it needn't be nearer the real one than the gap without.", "r²SCAN+U can choose the wrong magnetic order, or give one to a crystal that really has none."], "caution": "The crystal's structure or ground state is in some doubt; see the notes after the results.", "structure": {"cell": {"a": 5.383, "b": 7.712, "c": 5.564, "beta": 90.01}, "sites": [["Gd", "1a", -0.0005, 0, -0.0012], ["Bi", "1a", 0.4767, 0, 0.4934], ["Bi", "1b", 0.4962, 0.5, 0.3952], ["Bi", "1b", 0.979, 0.5, 0.8964], ["Cr", "2c", 0.4853, 0.2478, 0.9416], ["Cr", "2c", 0.9858, 0.2485, 0.4426], ["O", "1a", 0.5799, 0, 0.9188], ["O", "1a", 0.8969, 0, 0.413], ["O", "1b", 0.0758, 0.5, 0.4655], ["O", "1b", 0.3969, 0.5, 0.9649], ["O", "2c", 0.183, 0.2022, 0.7412], ["O", "2c", 0.2787, 0.2004, 0.2324], ["O", "2c", 0.6829, 0.2922, 0.6426], ["O", "2c", 0.7881, 0.2897, 0.1432]], "relaxed_in": "r²SCAN+U (U = 1 eV on Cr)", "starting_structure": "a guess, made by putting other elements into another crystal's structure, and relaxing or resizing it with learned potentials"}, "values": {"filled_shells": {"Gd 5d": {"electrons_per_atom": 1.2, "centre_eV": -3.88, "lower_mark_eV": -5.9, "upper_mark_eV": -1.6}, "Gd 4f": {"electrons_per_atom": 7.1, "centre_eV": -3.54, "lower_mark_eV": -3.9, "upper_mark_eV": -3.0}, "Bi 6s": {"electrons_per_atom": 1.8, "centre_eV": -8.78, "lower_mark_eV": -10.6, "upper_mark_eV": -1.4}, "Bi 6p": {"electrons_per_atom": 1.3, "centre_eV": -4.62, "lower_mark_eV": -6.1, "upper_mark_eV": -1.7}, "Cr 3d": {"electrons_per_atom": 4.1, "centre_eV": -2.54, "lower_mark_eV": -5.4, "upper_mark_eV": -0.5}, "O 2p": {"electrons_per_atom": 5.0, "centre_eV": -3.52, "lower_mark_eV": -5.7, "upper_mark_eV": -1.3}}, "shares_within_0.3_eV_of_the_valence_band_top_percent": {"O 2p": 52, "Cr 3d": 37, "Bi 6s": 6, "Bi 6p": 1, "Gd 5d": 1, "the rest": 2}, "shares_within_0.3_eV_of_the_conduction_band_bottom_percent": {"Cr 3d": 75, "O 2p": 8, "Bi 6p": 5, "Gd 4f": 1, "Gd 5d": 1, "the rest": 11}, "shares_of_the_highest_filled_state_percent": {"O 2p": 56, "Cr 3d": 33, "Bi 6s": 6, "Bi 6p": 1, "Gd 5d": 1, "the rest": 2}, "shares_of_the_lowest_empty_state_percent": {"Cr 3d": 75, "Bi 6p": 7, "O 2p": 4, "Gd 4f": 2, "the rest": 11}, "other_spins_edge_below_the_valence_band_top_eV": 0.01, "other_spins_edge_above_the_conduction_band_bottom_eV": 0.02, "top_and_bottom_have_opposite_spins": true}, "ground_state": {"method": "r²SCAN+U", "program": "our DFT code", "energy_above_hull_meV_per_atom": 17, "magnetic_order": "ferrimagnetic", "kind_of_order_is_decided_in_this_method": false}, "notes_on_the_results": {"notes": ["The remaining notes are on the crystal's structure and ground state.", "The magnetic order is undecided, since most of the net moment is that of Gd spins, alone or in chains or layers, on which the other spins' couplings largely cancel, and no order was obtained that differs only in that these alternate."]}, "run_times": {"this_property": ["Our DFT code, r²SCAN+U single point with density of states (20 atoms, 100 k-points, 880-point k-mesh for the density of states, spin-polarised): 9.0 min on 16 vCPUs (Intel Xeon)."]}}